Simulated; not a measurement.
{"series": "Reduction of As(V) with 1 × L, at a net charge of −1, to As(III), with no proton", "what_changes": "the ligand L", "about": "These values are gathered from the members' own records, and the series may have further members that aren't given here. A pair of members is compared in the methods that have both. The methods disagree on it if two put it in opposite orders, each by more than any stated margin, and it's otherwise too close to tell if one is within that margin. Signs are counted likewise. A percentage is null where the mean size is within the margin. Agreement between methods doesn't show that they're right.", "quantities": [{"quantity": "standard potential against the hydrogen electrode, in V, with 12 outer waters", "methods_and_checks": ["Single points in def2-TZVPD and SMD water, with any CCSD(T) in a local approximation (DLPNO) and near its basis limit, on B3LYP-D4's structures and vibrations of the lowest forms that a learned potential proposed, at 25 °C. Any CCSD(T) has ωB97M-V's outer waters. All methods share their arrangements, which scatter by about 6 kJ/mol a solute, so small differences between members may be chance. Against 76 potentials that were measured, or follow from measured constants, ωB97M-V's values with 12 outer waters were 0.20 V off on average (34% of their mean size), with a mean error of +0.12. The other methods' average misses were: PBE0-D3(BJ) 0.19, r²SCAN-D4 0.31, CCSD(T) 0.08 (on 12). Between like-charged cases that differ only in the ion or the ligand, the 104 changes were off by 35% of their measured mean size, and 96% of the 83 of 0.2 V or more had the right sign. Within one oxidation state, the 46 changes were off by 14% of their measured mean size, and 100% of the 35 of 0.2 V or more had the right sign. The check of ωB97M-V, whose marks were 0.3 V, 50% and 85%, was passed."], "members": [{"member": "catecholate", "note": "[As(C₆H₄O₂)(OH)₄]⁻ + 2 e⁻ ⇌ [AsO₂(C₆H₄O₂)]³⁻ + 2 H₂O.", "ωB97M-V": -0.44, "PBE0-D3(BJ)": -0.27, "r²SCAN-D4": -0.38}, {"member": "oxalate", "note": "[As(C₂O₄)(OH)₄]⁻ + 2 e⁻ ⇌ [AsO₂(C₂O₄)]³⁻ + 2 H₂O.", "ωB97M-V": -0.18, "PBE0-D3(BJ)": -0.07, "r²SCAN-D4": -0.19}, {"member": "phosphate", "note": "[As(HPO₄)(OH)₄]⁻ + 2 e⁻ ⇌ [AsO(PO₄)(OH)]³⁻ + 2 H₂O.", "ωB97M-V": 0.08, "PBE0-D3(BJ)": 0.18, "r²SCAN-D4": 0.11}], "agreement": {"margin": 0.05, "all methods": {"on_each_member's_sign": {"agree": 3, "disagree": 0}, "on_each_pair's_order": {"agree": 3, "disagree": 0}}, "PBE0-D3(BJ) against ωB97M-V": {"on_each_member's_sign": {"agree": 3, "disagree": 0}, "on_each_pair's_order": {"agree": 3, "disagree": 0}, "mean_difference": 0.127, "mean_absolute_difference_as_percent_of_the_mean_size": 54.3, "mean_absolute_difference_in_changes_between_members_as_percent_of_their_mean_size": 13.5}, "r²SCAN-D4 against ωB97M-V": {"on_each_member's_sign": {"agree": 3, "disagree": 0}, "on_each_pair's_order": {"agree": 3, "disagree": 0}, "mean_difference": 0.0267, "mean_absolute_difference_as_percent_of_the_mean_size": 14.3, "mean_absolute_difference_in_changes_between_members_as_percent_of_their_mean_size": 13.5}}}, {"quantity": "standard potential against the hydrogen electrode, in V, with no outer waters", "methods_and_checks": ["Single points in def2-TZVPD and SMD water, with any CCSD(T) in a local approximation (DLPNO) and near its basis limit, on B3LYP-D4's structures and vibrations of the lowest forms that a learned potential proposed, at 25 °C. Each species' form was chosen by ωB97M-V, allowing for outer waters, and so needn't be its lowest without them, or in another method. Against 76 potentials that were measured, or follow from measured constants, ωB97M-V's values with no outer waters were 0.47 V off on average (83% of their mean size), with a mean error of +0.43. The other methods' average misses were: PBE0-D3(BJ) 0.36, r²SCAN-D4 0.27, LC-ωPBE-D3(BJ) 0.44, CCSD(T) 0.29 (on 12). Between like-charged cases that differ only in the ion or the ligand, the 104 changes were off by 29% of their measured mean size, and 99% of the 83 of 0.2 V or more had the right sign. Within one oxidation state, the 46 changes were off by 18% of their measured mean size, and 100% of the 35 of 0.2 V or more had the right sign. The check of ωB97M-V, whose marks were 0.3 V, 50% and 85%, was missed."], "members": [{"member": "catecholate", "note": "[As(C₆H₄O₂)(OH)₄]⁻ + 2 e⁻ ⇌ [AsO₂(C₆H₄O₂)]³⁻ + 2 H₂O.", "ωB97M-V": -0.79, "PBE0-D3(BJ)": -0.93, "r²SCAN-D4": -0.97, "LC-ωPBE-D3(BJ)": -1.02}, {"member": "oxalate", "note": "[As(C₂O₄)(OH)₄]⁻ + 2 e⁻ ⇌ [AsO₂(C₂O₄)]³⁻ + 2 H₂O.", "ωB97M-V": -0.36, "PBE0-D3(BJ)": -0.49, "r²SCAN-D4": -0.54, "LC-ωPBE-D3(BJ)": -0.59}, {"member": "phosphate", "note": "[As(HPO₄)(OH)₄]⁻ + 2 e⁻ ⇌ [AsO(PO₄)(OH)]³⁻ + 2 H₂O.", "ωB97M-V": -0.08, "PBE0-D3(BJ)": -0.26, "r²SCAN-D4": -0.29, "LC-ωPBE-D3(BJ)": -0.31}], "agreement": {"margin": 0.05, "all methods": {"on_each_member's_sign": {"agree": 3, "disagree": 0}, "on_each_pair's_order": {"agree": 3, "disagree": 0}}, "PBE0-D3(BJ) against ωB97M-V": {"on_each_member's_sign": {"agree": 3, "disagree": 0}, "on_each_pair's_order": {"agree": 3, "disagree": 0}, "mean_difference": -0.15, "mean_absolute_difference_as_percent_of_the_mean_size": 36.6, "mean_absolute_difference_in_changes_between_members_as_percent_of_their_mean_size": 7.0}, "r²SCAN-D4 against ωB97M-V": {"on_each_member's_sign": {"agree": 3, "disagree": 0}, "on_each_pair's_order": {"agree": 3, "disagree": 0}, "mean_difference": -0.19, "mean_absolute_difference_as_percent_of_the_mean_size": 46.3, "mean_absolute_difference_in_changes_between_members_as_percent_of_their_mean_size": 4.2}, "LC-ωPBE-D3(BJ) against ωB97M-V": {"on_each_member's_sign": {"agree": 3, "disagree": 0}, "on_each_pair's_order": {"agree": 3, "disagree": 0}, "mean_difference": -0.23, "mean_absolute_difference_as_percent_of_the_mean_size": 56.1, "mean_absolute_difference_in_changes_between_members_as_percent_of_their_mean_size": 0.0}}}]}